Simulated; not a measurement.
{"material": "amorphous HfAl₂O₅", "defect": "Co in place of Hf", "method": "These results are calculated by density functional theory, in the hybrid HSE06 unless a key names another functional. The film is modelled by 6 periodic cells, with no surface, which were chosen from 8 for a low energy and a wide gap. First the learned potential PET-MAD-S 1.6 quenched them from the melt at about 70 K/ps, with springs to keep hot anions from pairing. r²SCAN then aged each by keeping whichever of over 100 local disturbances lowered it, and r²SCAN+rVV10 relaxed it to zero stress. Plain r²SCAN then relaxed its atoms once more. Each site is a random Hf atom of a cell. The film only relaxes about the defect, and isn't melted or annealed with it, so an impurity that was there during growth may be bonded otherwise. Our plane-wave PAW DFT code relaxed each charge at fixed volume and spin, first in r²SCAN (500 eV) from distorted starts and from the neighbouring charges' structures, and then in HSE06 (450 eV) from the best of those, at the k-point (¼, ¼, ¼), with Γ too for the band edges. Spin–orbit coupling and zero-point motion are left out. Charged cells have Kumagai and Oba's correction, and vertical levels that of Gake et al., both in our own code, with the film's dielectric constants from perturbation theory in r²SCAN, at Γ in one to three of its cells.", "known_error": "In our tests, mostly on vacancies, H and main-group guests in oxides and nitrides, a site's thermodynamic level in HSE06 moved by 0.05 eV in VASP at the same structures (root mean square), by 0.2 in a cell four times as large, and by 0.2 with 60% more starts, which moved a mean of six sites by 0.1. Most hardly moved, and a few by 1 eV or more. Those starts moved HSE06's vertical levels by 0.4 eV, and formation energies in both HSE06 and r²SCAN by 0.2, apart from two sites in Si₃N₄. Where we compared them, HSE06's gaps of such cells lay from about 1.5 eV under measured ones (SiO₂ and AlN) to about 1 over (Nb₂O₅), so whether a level near an edge is in a real film's gap isn't settled.", "check_against_measurements": "In HSE06, eleven vertical levels in amorphous oxides were 0.9 eV from measured absorption, photoemission and detrapping energies (root mean square), which misses our bar of 0.6, though an absorption also has the attraction that these leave out. The error in a change was 1.2 eV, against 2.1 for predicting none. HSE06's thermodynamic levels in two silicate glasses failed against redox potentials in melts: under 80% of pairs were in order, and changes were worse than predicting none. A melt compensates each charge and these cells don't, and the errors follow the defect's charge, by about 1 eV for each unit.", "definitions": "A level is the Fermi level at which two relaxed charges are equal in energy, whatever barrier lies between them. A vertical level keeps the atoms of its first charge, and has no attraction between electron and hole. Each method's edges are its own highest filled and lowest empty levels of the same cell with nothing added. They can be tail states, and they and the film's own traps can lie on the miscoordinated atoms that a fast quench leaves. U is the level at which a charge gains an electron less that at which it loses one. It is given only at sites where every carrier is on or beside the defect, and the spin on the Co changes in both steps with no bond between anions made or broken, so its mean needn't be the difference of the mean levels. A carrier counts as spread if under about half of it lies in a sphere of 15 atoms' volume. So small a cell can't hold a shallow, hydrogen-like state. A state with no unpaired electron is spin-restricted. Each method has its own state of each charge, which is the lowest that it found, except that one with a spread carrier has to be 0.7 eV lower to count, and one with a carrier trapped elsewhere 0.5 eV. Charges that weren't tried can be lower, as the film itself can trap further carriers. A bond is any contact within 0.45 Å of the covalent radii's sum that no third atom bridges at over 80°. Formation energies have the Fermi level at the method's own valence edge, and exchange atoms with fcc Co and hcp Hf. They leave out what the glass itself gained, where undoing the defect shows a gain. If the Co held all the change, its formal valence would be the charge plus 4. An atom's spin or share is that in its Voronoi cell.", "charges_tried": ["+1", "0", "−1", "−2", "−3"], "site": "2 of 6", "place_angstrom": [3.79, 6.57, 0.07], "bonds_of_the_Hf_that_was_there_in_r2scan": "O at 1.95, O at 1.95, O at 2.07, O at 2.11, O at 2.18, O at 2.48 Å", "the_host_cells_atoms_by_number_of_bonds_in_r2scan": {"Al": {"4": 13, "5": 8, "6": 7}, "Hf": {"6": 6, "7": 7, "8": 1}, "O": {"2": 2, "3": 49, "4": 19}}, "structure_before_relaxing_made_from_the_r2scan_host": {"lattice_angstrom": [[10.732, -0.236, -0.228], [-0.23, 10.615, 0.02], [-0.227, 0.023, 10.949]], "positions_angstrom": {"Al1": [4.7, 9.43, 9.65], "Al2": [2.92, 1.14, 8.83], "Al3": [5.49, 3.4, 0.52], "Al4": [5.31, 6.59, 3.25], "Al5": [2.24, 4.52, 8.93], "Al6": [5.73, 9.26, 7.14], "Al7": [6.22, 8.2, 0.74], "Al8": [2.58, 7.55, 4.81], "Al9": [5.25, 9.54, 4.17], "Al10": [9.05, 7.23, 0.06], "Al11": [7.95, 2.32, 3.15], "Al12": [4.5, 2.11, 3.25], "Al13": [7.86, 7.38, 3.32], "Al14": [5.04, 6.18, 6.59], "Al15": [5.91, 1.43, 9.15], "Al16": [9.43, 2.27, 7.7], "Al17": [-0.6, 1.37, 5.15], "Al18": [4.65, 0.27, 1.13], "Al19": [2.67, 4.89, 3.55], "Al20": [5.08, 3.78, 8.22], "Al21": [10.55, 3.86, 3.59], "Al22": [0.62, 2.43, 10.45], "Al23": [8.09, 4.91, 1.52], "Al24": [1.06, 1.83, 2.57], "Al25": [8.66, 4.99, 9.36], "Al26": [5.43, 4.01, 4.84], "Al27": [6.66, 6.83, 8.88], "Al28": [0.74, 5.28, 6.14], "Hf29": [8.53, -0.19, 9.1], "Hf30": [0.55, 10.45, 7.16], "Hf31": [2.9, 3.01, 6.3], "Hf32": [6.69, 1.67, 5.87], "Hf33": [2.6, 7.97, 8.03], "Hf34": [10.46, 7.96, 4.89], "Hf35": [9.47, 9.7, 1.72], "Hf36": [1.23, 9.52, 10.48], "Hf37": [2.37, 10.08, 3.18], "Hf38": [0.43, 5.35, 0.76], "Hf39": [8.85, 2.06, 0.38], "Hf40": [9.8, 7.6, 8.19], "Hf41": [8.47, 5.2, 6.17], "O42": [7.37, 1.32, 10.04], "O43": [5.61, 3.12, 9.79], "O44": [8.56, 1.0, 2.12], "O45": [9.34, 3.96, -0.15], "O46": [6.26, 10.12, 8.63], "O47": [1.96, 6.53, 0.77], "O48": [9.52, 6.05, 1.44], "O49": [4.96, 7.33, 1.59], "O50": [9.13, 8.64, 3.42], "O51": [10.24, 9.81, 8.72], "O52": [1.07, 6.51, 4.94], "O53": [5.51, 7.72, 10.0], "O54": [2.69, 1.59, 3.19], "O55": [4.2, 3.96, 3.42], "O56": [10.38, 6.22, 6.79], "O57": [1.9, 4.11, 4.96], "O58": [4.45, 4.78, 0.48], "O59": [4.18, 9.16, 7.9], "O60": [0.35, -0.11, 5.1], "O61": [10.02, 4.21, 5.24], "O62": [8.95, 3.92, 7.9], "O63": [4.89, 0.15, 2.99], "O64": [1.16, 4.1, 10.24], "O65": [5.64, 5.45, 8.22], "O66": [8.44, 1.53, 4.71], "O67": [5.61, 9.82, 0.44], "O68": [3.46, 6.46, 3.61], "O69": [-0.24, 8.7, 0.62], "O70": [7.01, 5.95, 2.56], "O71": [1.09, 4.65, 2.64], "O72": [3.33, 3.12, 8.55], "O73": [2.4, 1.25, 7.08], "O74": [1.44, 8.68, 6.45], "O75": [8.18, 8.29, 9.41], "O76": [8.15, 6.2, 7.97], "O77": [7.16, 3.35, 1.19], "O78": [6.3, 2.51, 3.73], "O79": [7.91, 8.2, 1.21], "O80": [7.03, 3.76, 5.82], "O81": [9.57, 8.8, 6.56], "O82": [0.73, 0.12, 2.37], "O83": [0.29, 2.5, 1.15], "O84": [4.73, 2.02, 1.36], "O85": [9.45, 0.06, -0.01], "O86": [5.92, 10.25, 5.67], "O87": [3.42, 6.95, 6.39], "O88": [2.99, 6.09, 9.05], "O89": [5.65, 2.14, 7.56], "O90": [9.93, 6.18, 9.88], "O91": [-0.16, 1.77, 6.82], "O92": [1.49, 4.33, 7.38], "O93": [4.53, 2.18, 5.2], "O94": [6.24, 8.18, 3.67], "O95": [9.89, 1.83, 9.33], "O96": [4.4, 0.63, 9.7], "O97": [8.98, 3.76, 2.75], "O98": [2.82, 10.04, 1.22], "O99": [1.99, 10.06, 8.61], "O100": [8.11, 1.12, 7.39], "O101": [6.15, 7.59, 7.14], "O102": [7.46, 5.95, 10.43], "O103": [1.76, 1.18, 10.21], "O104": [3.13, 8.56, 10.18], "O105": [1.31, 8.53, 3.74], "O106": [0.9, 7.92, 9.18], "O107": [0.13, 2.37, 3.92], "O108": [3.63, 9.02, 4.52], "O109": [5.69, 5.81, 4.9], "O110": [8.69, 6.62, 4.74], "O111": [4.43, 4.34, 6.48], "Co112": [3.79, 6.57, 0.07]}}, "gap_in_hse06_ev": 5.89, "gap_in_r2scan_ev": 4.81, "levels": [{"charges": "+1/0", "above_valence_edge_in_hse06_ev": 1.41, "below_conduction_edge_in_hse06_ev": 4.47, "above_valence_edge_in_r2scan_ev": 0.81, "notes_on_hse06": ["Here a carrier lies mainly on the film's atoms beyond the defect's first neighbours at charge +1, in a trap that the film has anyway or that the defect made."]}, {"charges": "0/−1", "above_valence_edge_in_hse06_ev": 1.28, "below_conduction_edge_in_hse06_ev": 4.61, "above_valence_edge_in_r2scan_ev": 1.02, "notes_on_hse06": ["Here the spin changes on the atoms beside the Co, and hardly on the Co itself."]}, {"charges": "−1/−2", "above_valence_edge_in_hse06_ev": 2.93, "below_conduction_edge_in_hse06_ev": 2.96, "above_valence_edge_in_r2scan_ev": 2.55}, {"charges": "−2/−3", "above_valence_edge_in_hse06_ev": 5.63, "below_conduction_edge_in_hse06_ev": 0.26, "above_valence_edge_in_r2scan_ev": 4.47}, {"charges": "+1/−1", "above_valence_edge_in_hse06_ev": 1.34, "below_conduction_edge_in_hse06_ev": 4.54, "above_valence_edge_in_r2scan_ev": 0.92, "notes_on_hse06": ["Here a carrier lies mainly on the film's atoms beyond the defect's first neighbours at charge +1, in a trap that the film has anyway or that the defect made."]}], "vertical_levels": [{"from_charge": "0", "to_charge": "−1", "above_valence_edge_in_hse06_ev": 2.87, "below_conduction_edge_in_hse06_ev": 3.02}, {"from_charge": "−1", "to_charge": "−2", "above_valence_edge_in_hse06_ev": 4.11, "below_conduction_edge_in_hse06_ev": 1.77}, {"from_charge": "−2", "to_charge": "−1", "above_valence_edge_in_hse06_ev": 1.46, "below_conduction_edge_in_hse06_ev": 4.42}, {"from_charge": "−3", "to_charge": "−2", "above_valence_edge_in_hse06_ev": 4.26, "below_conduction_edge_in_hse06_ev": 1.62}], "u_by_charge_in_hse06_ev": {"−2": 2.7}, "states_in_hse06": [{"charge": "+1", "unpaired_electrons": 2, "carriers": "some trapped elsewhere in the film", "lowest_of_the_charges_tried_at_fermi_levels": "below 1.34 eV", "formation_energy_in_r2scan_ev": 8.36, "correction_included_in_hse06_ev": -0.07, "bonds_of_the_added_Co": "O at 1.73, O at 1.86, O at 1.88, O at 1.98, O at 2.11 Å", "atoms_with_most_spin": [{"atom": "Co112", "spin": 2.43}, {"atom": "O81", "spin": -0.83, "from_the_added_atom_angstrom": 7.2, "bonds": "Hf at 2.13, Hf at 2.14 Å"}, {"atom": "O58", "spin": 0.39, "from_the_added_atom_angstrom": 1.7, "bonds": "Co at 1.73, Al at 1.85 Å"}, {"atom": "O47", "spin": 0.14, "from_the_added_atom_angstrom": 2.1, "bonds": "Hf at 1.96, Co at 2.11, Hf at 2.16 Å"}], "other_minima": [{"uncorrected_energy_over_this_in_hse06_ev": 0.03, "unpaired_electrons": 4}, {"uncorrected_energy_over_this_in_hse06_ev": 0.71, "unpaired_electrons": 4}, {"uncorrected_energy_over_this_in_hse06_ev": 0.95, "unpaired_electrons": 2, "carriers": "on or beside the defect"}, {"uncorrected_energy_over_this_in_hse06_ev": 1.03, "unpaired_electrons": 2, "carriers": "on or beside the defect"}, {"uncorrected_energy_over_this_in_hse06_ev": 1.19, "unpaired_electrons": 4, "carriers": "on or beside the defect"}, {"uncorrected_energy_over_this_in_hse06_ev": 1.34, "unpaired_electrons": 2}], "unpaired_electrons_tried_in_either_method": [0, 2, 4], "starts": {"HSE06": 9, "r²SCAN": 24}, "largest_force_ev_per_angstrom": 0.029, "relaxed_positions_of_atoms_that_moved_over_0.15_angstrom": {"Al2": [2.86, 1.28, 9.09], "Al5": [2.26, 4.3, 9.16], "Al6": [5.49, 9.31, 7.1], "Al10": [8.88, 7.24, 0.03], "Al13": [7.91, 7.31, 3.18], "Al20": [5.21, 3.86, 8.17], "Al22": [0.49, 2.85, 10.54], "Hf29": [8.38, -0.25, 9.04], "Hf30": [0.71, 10.59, 7.34], "Hf33": [2.6, 7.74, 8.12], "Hf36": [1.35, 8.98, 10.86], "Hf38": [0.48, 5.78, 0.86], "O46": [6.1, 10.16, 8.57], "O47": [1.99, 7.02, 0.77], "O49": [4.85, 7.2, 1.44], "O51": [9.84, 9.71, 8.14], "O58": [4.37, 4.93, 0.4], "O59": [3.93, 9.24, 7.94], "O60": [0.12, -0.21, 5.41], "O64": [0.92, 4.56, 10.4], "O72": [3.56, 3.29, 8.38], "O73": [2.57, 1.2, 7.3], "O74": [1.24, 8.71, 6.78], "O81": [8.96, 8.41, 6.36], "O88": [2.98, 5.98, 9.27], "O91": [-0.06, 1.86, 6.88], "O94": [6.24, 8.17, 3.46], "O96": [4.36, 0.68, 9.84], "O99": [1.54, 10.48, 9.39], "O101": [6.02, 7.68, 7.11], "O103": [2.05, 2.52, 9.98], "O104": [3.23, 8.33, 10.15], "O105": [1.38, 8.61, 3.9], "O111": [4.51, 4.38, 6.34]}}, {"charge": "0", "unpaired_electrons": 5, "carriers": "on or beside the defect", "formation_energy_in_r2scan_ev": 9.17, "bonds_of_the_added_Co": "O at 1.76, O at 1.98, O at 2.00, O at 2.01, O at 2.06 Å", "atoms_with_most_spin": [{"atom": "Co112", "spin": 3.19}, {"atom": "O58", "spin": 0.93, "from_the_added_atom_angstrom": 2.0, "bonds": "Al at 1.83, Co at 1.98 Å"}, {"atom": "O47", "spin": 0.35, "from_the_added_atom_angstrom": 1.8, "bonds": "Co at 1.76, Hf at 1.96 Å"}, {"atom": "O49", "spin": 0.18, "from_the_added_atom_angstrom": 2.0, "bonds": "Al at 1.76, Al at 1.84, Co at 2.01 Å"}], "other_minima": [{"uncorrected_energy_over_this_in_hse06_ev": 0.15, "unpaired_electrons": 3}, {"uncorrected_energy_over_this_in_hse06_ev": 0.51, "unpaired_electrons": 1}], "unpaired_electrons_tried_in_either_method": [1, 3, 5], "starts": {"HSE06": 3, "r²SCAN": 26}, "largest_force_ev_per_angstrom": 0.037, "relaxed_positions_of_atoms_that_moved_over_0.15_angstrom": {"O49": [4.93, 7.1, 1.49], "Co112": [3.63, 6.61, 0.05]}}, {"charge": "−1", "unpaired_electrons": 4, "carriers": "on or beside the defect", "lowest_of_the_charges_tried_at_fermi_levels": "above 1.34 eV and below 2.93 eV", "formation_energy_in_r2scan_ev": 10.19, "correction_included_in_hse06_ev": 0.3, "bonds_of_the_added_Co": "O at 1.78, O at 1.99, O at 2.04, O at 2.05, O at 2.15 Å", "atoms_with_most_spin": [{"atom": "Co112", "spin": 3.19}, {"atom": "O58", "spin": 0.38, "from_the_added_atom_angstrom": 1.8, "bonds": "Al at 1.77, Co at 1.78 Å"}], "other_minima": [{"uncorrected_energy_over_this_in_hse06_ev": 0.23, "unpaired_electrons": 4}, {"uncorrected_energy_over_this_in_hse06_ev": 0.27, "unpaired_electrons": 2}], "unpaired_electrons_tried_in_either_method": [0, 2, 4], "starts": {"HSE06": 3, "r²SCAN": 21}, "largest_force_ev_per_angstrom": 0.029, "relaxed_positions_of_atoms_that_moved_over_0.15_angstrom": {"Al2": [2.86, 1.32, 9.06], "Al5": [2.24, 4.31, 9.12], "Al6": [5.51, 9.31, 7.11], "Al10": [8.88, 7.26, 0.01], "Al13": [7.93, 7.27, 3.16], "Al22": [0.5, 2.86, 10.55], "Hf30": [0.68, 10.56, 7.33], "Hf33": [2.6, 7.72, 8.13], "Hf36": [1.35, 9.03, 10.81], "Hf38": [0.46, 5.8, 0.83], "O46": [6.11, 10.18, 8.57], "O47": [1.96, 7.04, 0.76], "O48": [9.39, 6.14, 1.48], "O51": [9.9, 9.8, 8.3], "O56": [10.4, 6.08, 6.86], "O59": [3.95, 9.23, 7.91], "O60": [0.2, -0.16, 5.35], "O64": [0.9, 4.57, 10.39], "O72": [3.56, 3.25, 8.36], "O73": [2.54, 1.19, 7.28], "O74": [1.3, 8.71, 6.75], "O81": [9.15, 8.37, 6.36], "O88": [2.91, 5.97, 9.16], "O89": [5.78, 2.22, 7.58], "O99": [1.55, 10.54, 9.41], "O103": [2.06, 2.54, 9.99], "O104": [3.19, 8.41, 10.11], "O105": [1.39, 8.57, 3.88], "O110": [8.78, 6.43, 4.54], "O111": [4.53, 4.36, 6.34]}}, {"charge": "−2", "unpaired_electrons": 3, "carriers": "on or beside the defect", "lowest_of_the_charges_tried_at_fermi_levels": "above 2.93 eV and below 5.63 eV", "formation_energy_in_r2scan_ev": 12.74, "correction_included_in_hse06_ev": 0.93, "bonds_of_the_added_Co": "O at 1.97, O at 2.04, O at 2.06, O at 2.06, O at 2.21 Å", "atoms_with_most_spin": [{"atom": "Co112", "spin": 2.74}], "unpaired_electrons_tried_in_either_method": [1, 3], "starts": {"HSE06": 1, "r²SCAN": 19}, "largest_force_ev_per_angstrom": 0.032, "relaxed_positions_of_atoms_that_moved_over_0.15_angstrom": {"Al2": [2.87, 1.3, 9.09], "Al5": [2.69, 4.26, 9.75], "Al6": [5.54, 9.3, 7.16], "Al7": [6.07, 8.12, 0.69], "Al10": [8.89, 7.29, 0.01], "Al11": [8.06, 2.25, 3.24], "Al17": [-0.36, 1.39, 5.18], "Al18": [4.56, 0.22, 1.3], "Al22": [0.53, 2.84, 10.49], "Al28": [0.79, 5.14, 6.22], "Hf30": [0.76, 10.39, 7.29], "Hf31": [2.88, 3.04, 6.53], "Hf33": [2.66, 7.68, 8.19], "Hf34": [10.48, 7.7, 4.88], "Hf36": [1.36, 9.07, 10.88], "Hf37": [2.21, 10.17, 3.55], "Hf38": [0.44, 5.77, 0.82], "O47": [1.82, 7.11, 0.75], "O48": [9.38, 6.13, 1.45], "O49": [4.95, 7.1, 1.53], "O51": [9.95, 9.83, 8.39], "O52": [1.2, 6.39, 5.03], "O53": [5.61, 7.89, 9.89], "O58": [4.06, 4.48, 0.23], "O59": [3.99, 9.2, 7.94], "O60": [0.96, 0.17, 5.12], "O64": [1.0, 4.53, 10.45], "O66": [8.61, 1.43, 4.75], "O67": [5.45, 9.77, 0.53], "O69": [-0.39, 8.67, 0.67], "O71": [1.1, 4.81, 2.65], "O72": [3.55, 3.25, 8.49], "O73": [2.56, 1.18, 7.31], "O74": [1.56, 8.62, 6.57], "O78": [6.4, 2.39, 3.75], "O81": [9.73, 8.8, 6.31], "O88": [2.95, 5.96, 9.17], "O90": [9.86, 6.32, 9.85], "O92": [1.45, 4.16, 7.46], "O98": [2.71, 10.04, 1.42], "O99": [1.56, 10.52, 9.36], "O103": [2.14, 2.41, 10.21], "O106": [0.87, 8.07, 9.06]}}, {"charge": "−3", "unpaired_electrons": 2, "carriers": "on or beside the defect", "lowest_of_the_charges_tried_at_fermi_levels": "above 5.63 eV", "formation_energy_in_r2scan_ev": 17.2, "correction_included_in_hse06_ev": 1.68, "bonds_of_the_added_Co": "O at 2.10, O at 2.11, O at 2.21, O at 2.26 Å", "atoms_with_most_spin": [{"atom": "Co112", "spin": 2.07}], "unpaired_electrons_tried_in_either_method": [0, 2, 4], "starts": {"HSE06": 1, "r²SCAN": 20}, "largest_force_ev_per_angstrom": 0.011, "relaxed_positions_of_atoms_that_moved_over_0.15_angstrom": {"Al2": [2.86, 1.38, 9.0], "Al3": [5.51, 3.49, 0.76], "Al4": [5.2, 6.13, 2.72], "Al5": [2.22, 4.31, 9.09], "Al6": [5.54, 9.29, 7.06], "Al7": [6.1, 8.21, 0.64], "Al8": [2.68, 7.4, 4.73], "Al9": [5.41, 9.46, 4.12], "Al10": [8.9, 7.24, -0.02], "Al12": [4.5, 1.98, 3.38], "Al14": [5.08, 6.22, 6.4], "Al15": [5.8, 1.68, 9.27], "Al19": [2.63, 4.75, 3.53], "Al20": [5.15, 3.94, 8.22], "Al22": [0.54, 2.82, 10.55], "Al23": [8.23, 4.8, 1.49], "Al24": [1.03, 1.6, 2.61], "Hf29": [8.36, -0.24, 9.04], "Hf30": [0.68, 10.54, 7.32], "Hf33": [2.63, 7.69, 8.17], "Hf36": [1.35, 9.1, 10.78], "Hf37": [2.52, 9.96, 3.17], "Hf38": [0.58, 5.83, 0.79], "O43": [5.45, 3.34, 9.96], "O45": [9.19, 3.96, -0.06], "O46": [6.14, 10.16, 8.5], "O47": [1.84, 7.27, 0.85], "O49": [4.94, 7.53, 1.69], "O50": [9.31, 8.4, 3.28], "O51": [9.88, 9.81, 8.28], "O53": [5.59, 7.88, 9.85], "O54": [2.67, 1.41, 3.29], "O55": [4.09, 3.74, 3.62], "O56": [10.43, 6.05, 6.88], "O58": [4.8, 4.94, 1.36], "O59": [3.97, 9.21, 7.82], "O60": [0.17, -0.19, 5.34], "O64": [0.82, 4.54, 10.28], "O65": [5.64, 5.57, 8.08], "O68": [3.39, 6.29, 3.5], "O69": [-0.39, 8.68, 0.57], "O70": [7.1, 5.89, 2.44], "O72": [3.55, 3.21, 8.31], "O73": [2.52, 1.21, 7.21], "O74": [1.29, 8.7, 6.76], "O77": [7.21, 3.2, 1.33], "O79": [7.82, 8.26, 1.06], "O81": [9.18, 8.35, 6.34], "O82": [0.74, -0.1, 2.39], "O83": [0.31, 2.32, 1.19], "O85": [9.32, 0.0, -0.08], "O88": [2.92, 5.92, 9.13], "O89": [5.9, 2.38, 7.68], "O92": [1.53, 4.19, 7.45], "O93": [4.57, 1.96, 5.33], "O94": [6.63, 8.41, 3.66], "O99": [1.49, 10.66, 9.36], "O101": [6.08, 7.65, 6.99], "O103": [2.13, 2.59, 10.02], "O104": [3.15, 8.57, 10.02], "O105": [1.43, 8.53, 3.91], "O108": [3.79, 8.86, 4.44], "O109": [5.67, 5.82, 4.64], "O110": [8.77, 6.39, 4.63], "O111": [4.52, 4.36, 6.31], "Co112": [3.63, 6.34, 0.29]}}]}